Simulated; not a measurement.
{"material": "amorphous Si₃₁Se₆₄Te₅", "nominal_atomic_percent": {"Se": 64.0, "Si": 31.0, "Te": 5.0}, "how_its_cells_were_made": "A learned potential (a NEP) cooled 6 melts of about 100 atoms (starting temperature 1200 K) at 0.7 K/ps, under 0.3 GPa, and another, PET-MAD, annealed them. VASP, in r²SCAN+rVV10 without spin, then relaxed each glass's atoms and volume at 0 K. The melts were cooled under a load, which was chosen to bring six trial glasses near their measured densities. So fast a quench leaves more disorder than a real glass has, and the composition may really crystallise or unmix.", "cell": "Number 2 of 6. One cell's values scatter about the glass's.", "atoms_in_the_cell": {"Se": 64, "Si": 31, "Te": 5}, "structure": {"method": "A learned potential's quench, last relaxed in r²SCAN+rVV10 by our DFT code.", "cubic_cell_side_angstrom": 14.641, "positions_angstrom": {"Se": [[5.97, 12.61, 1.14], [12.62, 10.78, 8.44], [10.39, 12.17, 11.28], [9.23, 11.41, 7.83], [3.81, 11.94, 12.75], [7.04, 4.2, 5.69], [5.6, 1.14, 12.59], [2.19, 5.86, 12.53], [11.33, 14.34, 8.3], [4.4, 8.6, 10.89], [5.58, 13.16, 9.73], [7.36, 7.08, 13.0], [4.4, 13.6, 4.02], [11.54, 10.18, 2.29], [10.54, 2.2, 0.84], [7.48, 1.96, 9.5], [11.19, 4.46, 1.17], [9.37, 12.29, 14.59], [0.31, 3.68, 0.65], [14.4, 4.32, 6.76], [2.68, 13.26, 7.32], [11.81, 13.85, 2.18], [2.6, 9.88, 7.37], [13.07, 11.45, 13.93], [12.23, 0.15, 13.38], [13.49, 6.86, 14.02], [14.54, 1.3, 8.64], [1.23, 9.36, 12.64], [8.54, 12.1, 3.6], [4.76, 5.94, 2.91], [5.97, 0.28, 6.75], [14.35, 7.82, 7.83], [1.69, 7.26, 1.32], [10.57, 8.88, 13.55], [14.04, 13.1, 10.74], [4.46, 9.07, 0.05], [2.83, 2.03, 5.79], [14.19, 4.7, 10.27], [7.27, 10.62, 12.48], [6.05, 11.24, 6.57], [5.38, 7.5, 6.57], [5.53, 2.11, 3.06], [0.91, 13.88, 4.0], [2.66, 6.11, 8.61], [1.84, 2.25, 12.37], [8.58, 3.73, 12.37], [7.15, 6.05, 9.51], [8.07, 4.62, 2.36], [7.78, 9.15, 1.37], [13.55, 6.1, 3.26], [4.26, 9.44, 3.9], [11.2, 3.16, 8.55], [4.06, 3.85, 0.33], [12.94, 2.32, 3.65], [10.97, 8.6, 5.74], [2.94, 0.43, 0.86], [3.59, 1.6, 9.35], [1.97, 6.79, 5.08], [10.72, 6.31, 10.99], [2.33, 11.57, 1.54], [10.66, 5.11, 4.95], [11.89, 12.29, 5.32], [4.98, 4.33, 11.34], [11.84, 1.5, 11.47]], "Si": [[3.52, 9.68, 12.69], [6.17, 4.26, 3.56], [0.42, 5.73, 8.45], [4.53, 9.63, 6.15], [12.93, 0.24, 9.85], [4.24, 11.34, 0.28], [4.96, 13.01, 7.53], [12.36, 12.83, 12.26], [3.93, 2.3, 11.49], [8.86, 3.84, 4.35], [1.06, 7.4, 13.77], [11.06, 1.26, 2.88], [2.71, 14.42, 5.33], [6.69, 2.82, 11.47], [13.5, 3.32, 8.57], [7.92, 11.42, 1.5], [3.55, 2.35, 1.99], [11.11, 10.62, 6.72], [5.67, 0.69, 8.98], [8.53, 5.78, 11.31], [8.34, 9.1, 13.79], [2.65, 13.57, 2.56], [1.89, 7.73, 7.17], [10.84, 12.1, 3.34], [11.07, 10.76, 0.14], [10.98, 12.23, 9.08], [4.15, 7.28, 4.64], [12.05, 4.38, 3.28], [14.51, 5.89, 1.19], [2.09, 3.99, 13.86], [6.67, 8.74, 11.27]], "Te": [[8.42, 8.19, 5.91], [7.95, 8.49, 9.0], [1.79, 3.03, 3.68], [9.2, 1.33, 4.55], [10.81, 5.68, 8.52]]}}, "density": {"method": "The volume that VASP's r²SCAN+rVV10 gave after the learned potential's quench.", "known_error": "It was about 4% under the measured density in 32 chalcogenide glasses and films.", "g_per_cm3": 3.47}, "thermal_conductivity": {"method": "Calculated by the harmonic theory of Allen and Feldman, in r²SCAN+rVV10 without spin, by our plane-wave PAW DFT code. That relaxed the cell's atoms again at its volume, to 0.003 eV/Å, and found its force constants by perturbation theory, at 300 eV and Γ. They were interpolated to 4×4×4 wavevectors, with the long-ranged forces of the Born charges. A mode's diffusivity sums its couplings to the others by the heat flux, and we gave that sum's delta function a Gaussian's standard deviation of 0.48 meV, which is four spacings of the lower half of the modes. The modes have Bose–Einstein statistics, and the structure is frozen at every temperature. Anharmonicity, the long free paths of sound waves, any electrons' heat and a film's interfaces are left out.", "known_error": "It usually reads low, and it failed its check on changes. For about 35 chalcogenide glasses and films at room temperature, it gave a median of about 0.75 of the measured value, and 0.6 to 1.15 for eight in ten. Most bulk selenides read about 0.7, as did Ge₂Sb₂Te₅, the best-measured film, while one laboratory's films and two Te-rich glasses mostly read high. It followed the changes among bulk Ge–Ga–Se glasses, but among like tellurides it did worse than assuming none. Other temperatures are unchecked, and many such glasses soften or crystallise below 600 K.", "at_300_k_w_per_m_k": 0.147, "along_x_y_and_z_at_300_k_w_per_m_k": [0.136, 0.166, 0.138], "by_temperature_w_per_m_k": {"100 K": 0.114, "150 K": 0.128, "200 K": 0.137, "250 K": 0.143, "300 K": 0.147, "400 K": 0.151, "500 K": 0.154, "600 K": 0.155}}, "dielectric_response": {"method": "Perturbation theory in r²SCAN+rVV10 by our DFT code, on one shifted k-point, with the ions' part from the harmonic modes at Γ. One soft mode can dominate that part in a cell.", "known_error": "These weren't checked against measurements, and defect levels in a quenched cell's gap can inflate them. In 99 chalcogenide cells the electronic constant was a median 6% above that of a method in VASP, and the static one 9%.", "electronic_dielectric_constant": 4.97, "static_dielectric_constant": 6.65, "mean_born_charges_e": {"Se": -1.11, "Si": 2.24, "Te": 0.3}}, "run_times": ["r²SCAN+rVV10 relaxation, perturbation theory with a field and Allen–Feldman sums in our DFT code (100 atoms): 678 s on 16 vCPUs (AMD EPYC)."]}